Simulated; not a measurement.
{"formula": "Ag2Se", "space_group": "Cmcm", "property": "electric field gradients and quadrupole couplings", "method": {"name": "r²SCAN", "program": "dft", "known_error": "In our tests on 74 crystals, 83 quadrupole couplings of various elements lay typically 10% from the measured ones, and within 25% four times in five, though small ones can be far off."}, "notes": ["The gradients are for atoms at rest. Vzz is the tensor's principal value of largest size. A site's number counts its element's sites in the structure's order.", "The remaining notes are on the crystal's structure and ground state.", "r²SCAN puts Cu's and Ag's filled d levels too high, so such a compound's gap is typically 0.6 to 1.1 eV too narrow, and can close."], "caution": "Some of these results are doubtful; see the notes after them.", "values": {"sites": {"Ag1": {"Vzz_1e21_V_per_m2": 4.67, "asymmetry": 0.14, "Vzz_axis": "along b"}, "Ag2": {"Vzz_1e21_V_per_m2": 1.82, "asymmetry": 0.39, "Vzz_axis": "along a"}, "Se": {"Vzz_1e21_V_per_m2": -2.49, "asymmetry": 0.59}}}, "structure": {"cell": {"a": 3.977, "b": 13.647, "c": 4.254}, "sites": [["Ag", "4c", 0, 0.0747, 0.25], ["Ag", "4c", 0, 0.7417, 0.25], ["Se", "4c", 0, 0.3913, 0.25]], "relaxed_in": "r²SCAN", "starting_structure": "a calculated one from the Materials Cloud three-dimensional crystals database, as copied in the data set Massive Atomic Diversity"}, "ground_state": {"method": "r²SCAN", "program": "dft", "energy_above_hull_meV_per_atom": 51, "magnetic_order": "none"}, "notes_on_the_results": {"notes": ["By Löwdin's projections, Ag1's d orbitals hold 9.91 electrons, and dxy + dx²−y² − (dxz + dyz)/2 − dz² is +0.01, with z along the axis of Vzz; Ag2's d orbitals hold 9.89 electrons, and dxy + dx²−y² − (dxz + dyz)/2 − dz² is 0.00, with z along the axis of Vzz. These counts move charge from anions to cations, so they compare only between sites with like neighbours, and to about 0.03 electron. A positive imbalance makes Vzz more positive, but uneven p orbitals, which aren't counted, often outweigh it.", "At Se, a coarser mesh of k-points may change the gradient by up to a quarter, or by 0.04 × 10²¹ V/m² where it is small.", "The remaining notes are on the crystal's structure and ground state.", "The crystal lies 51 meV per atom above another structure of this formula, a measured one (COD 2230972) in space group P2_12_12_1."]}, "run_times": {"this_property": ["r²SCAN single point with electric field gradients, 2 runs (6 atoms): 10 s (1,728 k-points) and 17 s (3,528 k-points) on 16 vCPUs (AMD EPYC).", "r²SCAN single point (6 atoms, 800 k-points): 14 s on 4 vCPUs (AMD EPYC).", "Together these used 8.1 vCPU-minutes."]}}